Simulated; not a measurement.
{"formula": "Ba3Sn2Ge4", "space_group": "C2/m", "property": "orbital make-up of the electronic states", "method": {"name": "r²SCAN, with Löwdin's projections of the states", "program": "our DFT code", "known_error": "In our tests on 61 crystals, our DFT code and VASP agreed within 0.05 eV on a centre and 1 point on a share nine times in ten, but another choice of orbitals often changes a share by 10 to 60% of itself, and typically moves a centre by 0.1 eV, or by 0.3 for an early metal's d and 0.7 for a metal's p."}, "notes": ["Our DFT code projects the states on free atoms' orbitals, made orthogonal by Löwdin's method, and our own script averages over energy, so counts and shares are approximate.", "A shell's centre is the mean energy of the middle 80% of its filled states, over all its element's atoms, and its marks are the means around their 10% and 90% points. Its count includes its share of the bonds, so a formally empty shell has one too.", "Energies are from the Fermi level, and states are counted down to −17 eV. A shell may have gaps between its marks, so its centre is a mean and needn't be a level. Weight in a distant band can pull a mark far out, and the centre too.", "Densities of states are of both spins, and are converged to about 5%, except beside narrow peaks and in dips. Those at the Fermi level are averaged over about 0.1 eV, so beside a steep edge they take in its tail.", "The rest of the states lies in shells that aren't named, such as most elements' outer s, or in no orbital, as between the atoms. Most metals' empty p shells aren't projected on, so their neighbours' counts and shares take in part of that weight.", "The empty d shell of Ba is projected on for the shares, and not for the counts.", "The d shell of Ba is wide enough to take in part of the neighbours' states, so its weight at the Fermi level can be too high.", "These states are calculated without spin–orbit coupling, which would split Ba 5p and Sn 5p."], "caution": "The crystal's structure or ground state is in some doubt; see the notes after the results.", "structure": {"cell": {"a": 13.364, "b": 4.417, "c": 9.341, "beta": 88.76}, "sites": [["Ba", "2a", 0, 0, 0], ["Ba", "4i", 0.3233, 0, 0.3264], ["Sn", "4i", 0.4166, 0, 0.7427], ["Ge", "4i", 0.0867, 0, 0.4374], ["Ge", "4i", 0.2443, 0, 0.9203]], "relaxed_in": "r²SCAN", "starting_structure": "a calculated one from the Alexandria database"}, "values": {"filled_shells": {"Ba 5p": {"electrons_per_atom": 5.9, "centre_eV": -14.16, "lower_mark_eV": -14.4, "upper_mark_eV": -13.6}, "Sn 5s": {"electrons_per_atom": 1.5, "centre_eV": -7.5, "lower_mark_eV": -10.2, "upper_mark_eV": -4.0}, "Sn 5p": {"electrons_per_atom": 3.0, "centre_eV": -2.74, "lower_mark_eV": -8.2, "upper_mark_eV": -1.0}, "Ge 4s": {"electrons_per_atom": 1.6, "centre_eV": -8.58, "lower_mark_eV": -10.6, "upper_mark_eV": -4.4}, "Ge 4p": {"electrons_per_atom": 3.1, "centre_eV": -2.91, "lower_mark_eV": -7.9, "upper_mark_eV": -1.1}}, "states_at_the_fermi_level_per_eV_per_atom": 0.061, "mean_states_per_eV_per_atom_in_ranges_from_the_fermi_level": {"−1.5 to 0 eV": 0.34, "−0.3 to 0 eV": 0.082, "0 to 0.3 eV": 0.12, "0 to 1.5 eV": 0.45}, "shares_at_the_fermi_level_percent": {"Ba 5d": 35, "Ge 4p": 34, "Sn 5p": 13, "Ge 4s": 10, "Sn 5s": 2, "the rest": 6}, "states_at_the_fermi_level_per_eV_per_atom_of_its_element": {"Ba 5d": 0.064, "Sn 5s": 0.006, "Sn 5p": 0.035, "Ge 4s": 0.013, "Ge 4p": 0.046}}, "ground_state": {"method": "r²SCAN", "program": "our DFT code", "energy_above_hull_meV_per_atom": 28, "magnetic_order": "none"}, "notes_on_the_results": {"notes": ["Within 1.5 eV of the Fermi level the density of states, per eV and atom and averaged over about 0.1 eV, is highest (0.83) at +1.20 eV. Within 1.5 eV of the Fermi level it is lowest (0.048) at −0.05 eV.", "The remaining notes are on the crystal's structure and ground state.", "The crystal's relaxation moved far from the starting structure."]}, "run_times": {"this_property": ["Our DFT code, r²SCAN single point with density of states, 2 runs (9 atoms, 324 k-points, 1,792-point k-mesh for the density of states): 73 s to 2.4 min each on 16 vCPUs.", "Of these, the runs added for the analysis of the shells (methods run: r²SCAN) used 19 vCPU-minutes.", "Of these, the runs added for the analysis of the Fermi level (methods run: r²SCAN) used 38 vCPU-minutes.", "A calculation may also rest on runs that weren't added for it."]}}